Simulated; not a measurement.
{"step": "MoBr4* + Zn* → MoBr3* + ZnBr*", "face": "Mo(110)", "about": "Part of a network of reactions for the thermal atomic layer deposition of Mo on itself. The slab was cut from the crystal at rev-vdW-DF2's lattice (a = 3.149 Å), and is 6.7 Å thick, with its lowest 50% of atoms held. In rev-vdW-DF2's tests of this slab with Cl, CO and an adatom, a finer k-mesh than the energies' moved an energy of adsorption by up to 0.03 eV (1.5%), a wider cell (where the site was the same) by 0.02 eV (0.8%), and more held layers by 0.02 eV (0.9%), where the percentages are of those energies' mean size. ", "method": "Plane-wave PAW DFT in our DFT code. rev-vdW-DF2 made the structures and vibrations, from starts that learned potentials proposed, and r²SCAN+rVV10, optB88-vdW and RPBE are single points on those structures. optB88-vdW is close kin to rev-vdW-DF2, so their agreement shows little, and RPBE has no dispersion, so it binds large fragments too weakly. A star marks what is adsorbed. Each fragment is alone in its cell on a clean face, where a film that grows is crowded and rough. Energies are electronic, with no zero-point energy unless they say so. The slab is Mo64, with its lowest 32 atoms held, in a cell of 1.12 nm² by 22.5 Å, with a dipole correction. Its k-mesh is 2×2 shifted for structures and 3×3 for energies, which are extrapolated from a Gaussian smearing of 0.2 eV. Each energy had a search for lower electronic states. rev-vdW-DF2's also tested for a magnet, and the other methods have spin only where it found one. Reactants and products are each at their lowest found, and apart, from runs that aren't among those timed here. For a metal complex that any cycle doses, a whole silane, H2, O2, O3 and N2O, that is only among the forms in which it lands from the gas.", "search": "The learned potential PET-MAD began 36 scans and 80 guesses with the bonds half made, and refined the lowest.", "known_errors": ["Against 9 binding energies of H, O and small molecules on Ru, Rh and Ir, derived from measurements, the mean absolute error was 0.33 eV (29% of the mean size) in rev-vdW-DF2, 0.49 (43%) in r²SCAN+rVV10, 0.33 (29%) in optB88-vdW and 0.29 (25%) in RPBE. In rev-vdW-DF2, all of them were too strong. RPBE's error is mostly that of NH₃ and two alkanes, which it binds too weakly or not at all. In rev-vdW-DF2, 7 differences between them of over 0.2 eV (0.61 on average) were 25% off, and 100% had the right sign. So rev-vdW-DF2 missed our pass mark (0.2 eV and 25%, with differences under 50% off and 85% right in sign). Trends between faces are barely tested. No measured case had a halogen, a precursor or a large ligand, or was on Mo or a compound.", "In all 26 whole reactions that were checked against tabulated enthalpies (of metal halides, carbonyls and RuO₄), all four methods put the way from the gaseous precursor to the film too far uphill, by a mean 1.6 to 1.9 eV a molecule (47% to 57% of the mean size). Their spread doesn't show this error, and how it's shared among the steps is unknown.", "A random 162 steps were searched again on PET-MAD alone, about three times as hard and from another seed. In rev-vdW-DF2 its top was over 0.1 eV lower (about 14% of a typical barrier) in 24, and that much higher in 11. Only 10 of the lower ones were converged saddles that lead to the products, and those were at most 0.5 eV lower.", "As a test of the program alone, VASP made r²SCAN+rVV10 single points on the same structures for 1099 steps of smaller fragments without spin. Its barriers differed from our DFT code's by a mean 0.004 eV (0.6% of their mean size), and by at most 0.03."], "outcome": "Its barrier is unknown, which doesn't show that the step is slow. The search with the potential found no path from these reactants to these products.", "notes": ["MoBr3* has no energy, as it relaxed to MoBr* + 2 Br*."], "run_times": ["a search for a fragment's poses with the learned potential PET-MAD (69 atoms): 486 s on 16 vCPUs (AMD EPYC).", "a search for a step's saddles with the learned potential PET-MAD (70 atoms): 1,321 s on 16 vCPUs (Intel Xeon)."]}